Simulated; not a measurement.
{"formula": "Li3Mg2PuO6", "space_group": "C2/m", "property": "Bader charges", "method": {"name": "r²SCAN+U (U = 1 eV on Pu), with Bader's analysis of the density", "program": "our DFT code", "known_error": "In our tests on over 100 crystals, our DFT code's and VASP's mean charges of an element differed by 0.01 e in the median, and by about 0.3 e at most, in perchlorates, where our DFT code's match a calculation with all the electrons."}, "notes": ["Sites are numbered by element in the order of the structure's list, and are given only where an element's atoms differ by 0.05 e or more.", "A Bader charge is not an oxidation state: in a salt it's usually smaller, and in an alloy it also counts how the atoms share the space.", "Our own script averages the atoms' charges, and gives any maximum of the density on a bond between two like atoms of a non-metal or metalloid to those atoms.", "The values leave out spin–orbit coupling.", "The remaining notes are on the crystal's structure and ground state.", "r²SCAN+U can choose the wrong magnetic order, or give one to a crystal that really has none."], "caution": "The crystal's structure or ground state is in some doubt; see the notes after the results.", "structure": {"cell": {"a": 5.312, "b": 9.357, "c": 5.174, "beta": 108.19}, "sites": [["Li", "2a", 0, 0, 0], ["Li", "4g", 0, 0.309, 0], ["Mg", "4h", 0, 0.1673, 0.5], ["Pu", "2d", 0, 0.5, 0.5], ["O", "4i", 0.2343, 0, 0.728], ["O", "8j", 0.2416, 0.3312, 0.7347]], "relaxed_in": "r²SCAN+U (U = 1 eV on Pu)", "starting_structure": "a calculated one from the Alexandria database"}, "values": {"mean_charges_e": {"Li": 0.9, "Mg": 1.74, "Pu": 2.49, "O": -1.45}, "charges_of_unlike_sites_e": {"O1": -1.41, "O2": -1.47}, "mean_basin_volumes_Å3": {"Li": 3.2, "Mg": 4.6, "Pu": 14.2, "O": 14.9}}, "ground_state": {"method": "r²SCAN+U", "program": "our DFT code", "energy_above_hull_meV_per_atom": 51, "magnetic_order": "antiferromagnetic"}, "notes_on_the_results": {"notes": ["The remaining notes are on the crystal's structure and ground state.", "The ground state's moments on plutonium are the spins alone, without the orbital moments that spin–orbit coupling brings. The real moments on plutonium, and their order, may be quite different, or they may vanish."]}, "run_times": {"this_property": ["Our DFT code, r²SCAN+U single point with Bader charges (24 atoms, 144 k-points, spin-polarised): 40 s on 16 vCPUs (Intel Xeon)."]}}